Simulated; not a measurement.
{"material": "amorphous SiO₂/largely crystalline HfO₂ with an oxide layer of 50% Ce and 50% Sc", "family": "dipole layers between amorphous silica and largely crystalline hafnia", "design": {"dopant": "Sc", "codopant": "Ce", "share": 50}, "added_cations_1e14_per_cm2": {"Ce": 3.63, "Sc": 3.63}, "method": "Learned potentials made this structure. NEP89 quenched the two films, and PET-MAD relaxed them, and then, with every mass set to 25 u, melted the middle of the stack at 5000 K, held it at 3200 K for 4.5 ps, cooled it to 1400 K in 9 ps and then to 100 K, and relaxed it. r²SCAN at 500 eV (PAW, Γ point, dipole correction) then relaxed it for up to 12 steps, towards 0.12 eV/Å. Atoms tagged 0 stayed where the potentials put them, and those tagged 2 moved as one body. The undoped stacks' and crystalline oxides' values were calculated beforehand in the DFT code, with the same PAW files. A threshold shift is the vacuum step of a blank, which is the same stack with a layer of HfO₂, less this stack's.", "check_against_measurements": "This method missed its check: for six elements, differences between mean shifts were 0.32 V off, where 0.25 was allowed and predicting no change gives 0.44. That supports a large change's direction, and not its size. The other quantities are unchecked. No measured shift was compared for Ce. Measured with Sc alone, in other stacks: −0.05 V for a whole film of its oxide, with fixed charge taken out (Adachi et al., ECS Transactions 11(4), 157, 2007).", "limits": "There is no silicon channel, gate metal or fixed charge, and the layer was put at the interface by hand. The potentials have no explicit long-range electrostatics. PET-MAD's energies favour large dipoles more than r²SCAN's do, so it probably exaggerates differences between layers. The slab's free faces can set its gap. The melt's height is fixed by an assumed volume for each oxide, which the added thickness mostly repeats.", "note": "This is one small glass. Its step scatters from glass to glass by 0.6 to 1.2 V, depending on the layer, so only the mean of many is a prediction. A state's shares are as the DFT code divides it among the atoms, and another division would give other shares.", "zero_of_the_shifts": "The blank only adds HfO₂ to HfO₂, which should shift nothing, yet its vacuum step lies 0.26 ± 0.05 V from that of the stack with no layer, for an unknown cause. So the zero of these shifts is unsure by about that much, and those from the blank were mostly more negative than the measured ones.", "threshold_shift_of_all_cells_V": {"mean": -0.417, "standard_error": 0.062, "cells": 126, "mean_from_the_stack_with_no_layer": -0.152}, "r2SCAN": {"vacuum_step_hafnia_less_silica_eV": 0.262, "slab_gap_eV": 1.406, "highest_filled_state_shares": {"O": 0.95, "Si": 0.0, "Hf": 0.04, "Ce": 0.0, "Sc": 0.0}, "lowest_empty_state_shares": {"O": 0.03, "Si": 0.0, "Hf": 0.0, "Ce": 0.97, "Sc": 0.0}, "threshold_shift_V": -2.053, "largest_force_left_eV_per_angstrom": 0.526, "dopants": {"Ce": {"effective_coordination_number": 5.1, "oxygen_bond_angstrom": 2.24, "share_of_its_oxygens_on_Si": 0.35, "share_of_its_oxygens_on_Hf": 0.6}, "Sc": {"effective_coordination_number": 5.44, "oxygen_bond_angstrom": 2.093, "share_of_its_oxygens_on_Si": 0.25, "share_of_its_oxygens_on_Hf": 0.7}}, "Si_O_Si_bridges": 39, "oxygens_on_one_Si": 17, "O_O_bonds": 0}, "structure_from_the_learned_potentials": {"cell_angstrom": [10.5, 10.5, 29.0], "elements": "O O Si O Si O Si O O O O Si O Si O O Si O O O O O O Si O O O O Si O O O Si Si Si O O Si O O Si O Si O O Si Si O O Si O Si Si O Si Si O O O O O O O O O O O Si O O Si Si Hf O O Hf O Hf Hf O O O O O O Hf O Hf O O O O O Hf Hf O Hf Hf O O Hf Hf O O Hf Hf Hf O O Hf O Hf O O O O O O Hf Hf O O O Hf O Hf O O O O O O O O O O O O Hf O O O Hf Hf O Ce Sc O O Ce O O O Sc O O O O O Sc Sc O O Ce O Ce", "tags": "1110001100010010101011111100111101111010010011000101000010111001101101012222221122122222112122221221112112112121112222121212112111211111211211211111111111111111111111", "positions_angstrom": [[6.992, 2.742, 10.321], [3.34, 5.658, 9.902], [0.08, 5.326, 12.074], [10.055, 2.446, 8.954], [4.059, 4.326, 6.004], [10.076, 6.903, 7.796], [2.334, 6.661, 10.758], [1.542, 8.855, 14.632], [9.13, 8.247, 5.917], [6.52, 6.773, 7.759], [8.006, 0.011, 5.849], [0.954, 0.085, 18.235], [5.602, 4.932, 5.938], [1.937, 6.441, 5.696], [1.254, 7.264, 9.709], [5.473, 0.71, 6.586], [5.918, 6.521, 11.116], [7.048, 4.171, 7.991], [7.348, 6.666, 11.812], [9.766, 10.467, 7.702], [8.465, 0.578, 10.122], [5.684, 7.747, 10.026], [5.552, 0.795, 9.469], [4.101, 1.496, 9.305], [4.584, 3.215, 9.29], [9.852, 6.679, 11.569], [3.003, 5.303, 5.158], [2.064, 6.485, 7.321], [6.921, 1.096, 10.475], [4.914, 6.394, 12.382], [1.898, 3.521, 9.364], [3.057, 7.975, 11.274], [3.913, 1.186, 6.43], [8.57, 7.566, 11.227], [6.286, 3.84, 9.419], [0.931, 9.213, 19.164], [1.663, 5.754, 11.914], [9.46, 9.825, 6.212], [5.966, 5.165, 10.218], [7.665, 1.368, 8.044], [1.809, 9.397, 5.953], [8.212, 7.805, 9.627], [6.841, 5.403, 6.935], [6.835, 9.361, 7.962], [8.641, 8.951, 12.005], [0.522, 3.024, 10.142], [6.793, 7.977, 8.818], [0.389, 10.054, 5.428], [3.007, 0.001, 5.721], [4.984, 6.05, 14.003], [3.948, 2.685, 5.712], [3.232, 4.33, 9.03], [1.074, 7.456, 8.156], [0.328, 6.162, 5.391], [9.141, 1.09, 8.718], [9.542, 6.713, 6.269], [3.615, 6.778, 14.542], [3.537, 4.511, 7.484], [2.435, 0.408, 12.984], [3.873, 9.557, 15.146], [10.285, 4.246, 10.864], [3.166, 1.264, 7.876], [1.465, 8.93, 7.516], [1.302, 4.668, 16.093], [0.948, 1.934, 11.252], [2.218, 7.992, 5.191], [9.974, 0.67, 18.629], [7.724, 1.316, 15.308], [8.254, 5.712, 6.156], [3.31, 1.31, 10.664], [6.946, 0.243, 7.092], [2.394, 1.705, 12.007], [9.834, 8.914, 23.405], [2.83, 2.417, 21.836], [8.079, 4.821, 23.832], [8.082, 1.007, 22.316], [9.828, 2.419, 21.833], [4.581, 1.007, 22.32], [6.251, 2.446, 19.637], [8.019, 3.652, 20.017], [2.83, 7.664, 21.82], [1.082, 10.059, 23.837], [8.056, 8.966, 19.791], [8.085, 10.063, 23.837], [9.832, 5.137, 22.017], [6.332, 8.916, 23.409], [6.33, 10.391, 22.027], [1.083, 6.252, 22.3], [9.865, 6.161, 18.413], [8.085, 6.437, 20.169], [4.578, 10.062, 23.842], [1.157, 6.72, 20.07], [9.837, 7.665, 21.817], [2.832, 3.67, 23.418], [6.331, 3.673, 23.413], [8.079, 2.377, 23.789], [2.911, 2.401, 19.726], [9.83, 3.671, 23.415], [9.833, 10.391, 22.021], [3.638, 1.534, 15.881], [4.904, 0.07, 16.682], [8.166, 5.04, 18.554], [4.583, 2.375, 23.793], [5.081, 4.442, 14.144], [6.375, 7.792, 19.723], [1.082, 1.006, 22.315], [9.657, 2.392, 19.687], [2.537, 4.152, 18.723], [1.082, 7.616, 23.775], [9.842, 7.759, 19.565], [1.082, 4.815, 23.833], [7.432, 7.514, 16.356], [6.584, 0.539, 11.905], [7.969, 1.152, 20.032], [6.332, 5.138, 22.012], [8.084, 7.622, 23.771], [6.327, 2.418, 21.832], [2.833, 5.135, 22.019], [4.506, 5.081, 18.483], [8.082, 6.256, 22.298], [6.428, 3.91, 18.017], [4.583, 4.819, 23.833], [6.434, 6.5, 18.106], [2.831, 8.913, 23.407], [2.3, 0.97, 18.388], [7.461, 9.804, 13.308], [1.077, 2.372, 23.79], [4.657, 6.46, 20.122], [8.167, 5.482, 16.42], [7.643, 2.948, 15.335], [6.334, 7.668, 21.819], [0.984, 7.337, 16.668], [1.032, 1.88, 20.32], [6.46, 9.084, 17.308], [9.744, 3.6, 18.047], [8.38, 8.49, 14.891], [4.585, 7.622, 23.771], [4.394, 4.387, 16.57], [7.937, 10.362, 18.249], [2.832, 10.39, 22.024], [1.07, 2.259, 15.029], [4.56, 1.27, 20.233], [4.582, 6.254, 22.298], [2.805, 7.896, 16.094], [6.156, 6.515, 15.05], [3.685, 8.914, 13.045], [10.309, 8.685, 15.789], [3.543, 9.175, 17.511], [6.153, 1.047, 18.071], [3.066, 3.527, 15.029], [0.845, 10.241, 16.645], [4.872, 9.06, 19.842], [4.665, 3.692, 19.894], [2.037, 0.42, 15.082], [8.558, 0.828, 14.013], [3.167, 6.594, 17.821], [5.684, 8.848, 13.244], [8.535, 0.838, 16.607], [9.034, 8.5, 17.511], [1.273, 5.603, 17.97], [6.386, 4.418, 15.903], [6.306, 0.49, 15.187], [2.884, 2.974, 12.852], [3.039, 8.2, 19.576], [10.209, 4.763, 13.53], [10.034, 3.726, 15.501]]}, "structure_after_r2SCAN": {"cell_angstrom": [10.5, 10.5, 29.0], "elements": "O O Si O Si O Si O O O O Si O Si O O Si O O O O O O Si O O O O Si O O O Si Si Si O O Si O O Si O Si O O Si Si O O Si O Si Si O Si Si O O O O O O O O O O O Si O O Si Si Hf O O Hf O Hf Hf O O O O O O Hf O Hf O O O O O Hf Hf O Hf Hf O O Hf Hf O O Hf Hf Hf O O Hf O Hf O O O O O O Hf Hf O O O Hf O Hf O O O O O O O O O O O O Hf O O O Hf Hf O Ce Sc O O Ce O O O Sc O O O O O Sc Sc O O Ce O Ce", "tags": "1110001100010010101011111100111101111010010011000101000010111001101101012222221122122222112122221221112112112121112222121212112111211111211211211111111111111111111111", "positions_angstrom": [[6.942, 2.737, 10.333], [3.361, 5.749, 9.88], [0.121, 5.397, 11.993], [10.055, 2.446, 8.954], [4.059, 4.326, 6.004], [10.076, 6.903, 7.796], [2.391, 6.783, 10.788], [1.419, 9.125, 14.518], [9.13, 8.247, 5.917], [6.52, 6.773, 7.759], [8.006, 0.011, 5.849], [0.8, 0.421, 17.992], [5.602, 4.932, 5.938], [1.937, 6.441, 5.696], [1.305, 7.338, 9.704], [5.473, 0.71, 6.586], [5.97, 6.553, 11.075], [7.048, 4.171, 7.991], [7.406, 6.702, 11.754], [9.766, 10.467, 7.702], [8.421, 0.605, 10.12], [5.697, 7.804, 10.021], [5.526, 0.834, 9.352], [4.086, 1.55, 9.269], [4.577, 3.26, 9.295], [9.912, 6.756, 11.501], [3.003, 5.303, 5.158], [2.064, 6.485, 7.321], [6.854, 1.089, 10.401], [4.9, 6.456, 12.238], [1.91, 3.565, 9.324], [3.074, 8.094, 11.354], [3.913, 1.186, 6.43], [8.621, 7.6, 11.148], [6.283, 3.853, 9.419], [0.789, 9.552, 18.915], [1.703, 5.818, 11.883], [9.46, 9.825, 6.212], [6.015, 5.207, 10.17], [7.665, 1.368, 8.044], [1.809, 9.397, 5.953], [8.232, 7.796, 9.556], [6.841, 5.403, 6.935], [6.835, 9.361, 7.962], [8.723, 9.032, 11.824], [0.524, 3.088, 10.092], [6.793, 7.977, 8.818], [0.389, 10.054, 5.428], [3.007, 0.001, 5.721], [4.865, 6.183, 13.85], [3.948, 2.685, 5.712], [3.235, 4.405, 9.04], [1.074, 7.456, 8.156], [0.328, 6.162, 5.391], [9.141, 1.09, 8.718], [9.542, 6.713, 6.269], [3.466, 6.823, 14.324], [3.537, 4.511, 7.484], [2.457, 0.594, 12.911], [3.947, 9.655, 14.739], [10.312, 4.34, 10.768], [3.166, 1.264, 7.876], [1.465, 8.93, 7.516], [1.209, 4.841, 15.915], [0.92, 1.966, 11.17], [2.218, 7.992, 5.191], [9.813, 0.994, 18.382], [7.645, 1.533, 14.972], [8.254, 5.712, 6.156], [3.331, 1.316, 10.636], [6.946, 0.243, 7.092], [2.374, 1.85, 11.917], [9.704, 9.302, 23.118], [2.7, 2.804, 21.549], [7.949, 5.208, 23.545], [7.953, 1.394, 22.03], [9.698, 2.807, 21.546], [4.451, 1.394, 22.033], [6.119, 2.745, 19.35], [7.912, 3.986, 19.773], [2.701, 8.052, 21.533], [0.952, 10.446, 23.55], [7.916, 9.312, 19.513], [7.955, 10.451, 23.55], [9.702, 5.525, 21.73], [6.203, 9.303, 23.122], [6.201, 10.779, 21.74], [0.954, 6.64, 22.013], [9.774, 6.375, 18.227], [7.954, 6.797, 19.881], [4.449, 10.45, 23.555], [1.064, 7.089, 19.774], [9.707, 8.053, 21.53], [2.703, 4.058, 23.131], [6.202, 4.061, 23.126], [7.95, 2.765, 23.502], [2.787, 2.736, 19.45], [9.7, 4.059, 23.128], [9.704, 10.779, 21.734], [3.648, 1.718, 15.612], [4.872, 0.242, 16.384], [8.035, 5.35, 18.327], [4.454, 2.763, 23.506], [5.011, 4.572, 13.978], [6.238, 8.131, 19.443], [0.952, 1.393, 22.028], [9.524, 2.708, 19.431], [2.434, 4.488, 18.485], [0.952, 8.004, 23.488], [9.7, 8.063, 19.284], [0.952, 5.202, 23.546], [7.339, 7.703, 16.12], [6.352, 0.407, 11.747], [7.827, 1.49, 19.743], [6.202, 5.526, 21.725], [7.955, 8.01, 23.484], [6.197, 2.805, 21.546], [2.704, 5.523, 21.732], [4.404, 5.408, 18.235], [7.953, 6.643, 22.011], [6.336, 4.165, 17.756], [4.454, 5.207, 23.546], [6.325, 6.769, 17.852], [2.702, 9.301, 23.12], [2.137, 1.324, 18.097], [7.599, 9.875, 13.168], [0.948, 2.76, 23.503], [4.534, 6.833, 19.842], [8.07, 5.715, 16.193], [7.562, 3.157, 15.05], [6.204, 8.056, 21.532], [0.902, 7.554, 16.458], [0.903, 2.213, 20.032], [6.38, 9.319, 16.997], [9.585, 3.832, 17.735], [8.373, 8.672, 14.682], [4.456, 8.009, 23.484], [4.287, 4.618, 16.364], [7.828, 10.67, 17.974], [2.702, 10.777, 21.737], [1.081, 2.441, 14.856], [4.434, 1.607, 19.923], [4.453, 6.642, 22.011], [2.713, 8.091, 15.722], [6.022, 6.676, 14.899], [4.162, 9.507, 12.604], [10.236, 8.928, 15.639], [3.316, 9.537, 17.056], [6.065, 1.31, 17.75], [2.966, 3.73, 14.855], [0.628, 10.567, 16.424], [4.747, 9.414, 19.382], [4.567, 4.033, 19.638], [2.014, 0.573, 14.97], [8.511, 1.083, 13.671], [3.104, 6.918, 17.543], [5.945, 8.746, 13.181], [8.46, 1.032, 16.26], [8.923, 8.698, 17.303], [1.181, 5.922, 17.731], [6.302, 4.605, 15.694], [6.266, 0.66, 14.824], [2.856, 3.19, 12.61], [2.89, 8.534, 19.263], [10.194, 4.827, 13.416], [9.953, 3.828, 15.404]]}, "run_times": ["melt and quench of 2 cells with the learned potential PET-MAD, 64 runs (166 atoms): 2,159 to 4,455 s each on 4 vCPUs (AMD EPYC, Intel Xeon).", "r²SCAN relaxation, 127 runs (166 atoms): 387 to 5,953 s each on 16 vCPUs (AMD EPYC, Intel Xeon).", "HSE06 single point, 4 runs (166 atoms): 468 to 1,099 s each on 16 vCPUs (AMD EPYC, Intel Xeon)."]}